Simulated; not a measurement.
{"formula": "La2NbRh4As3", "space_group": "P-4m2", "property": "relaxed structure and formation energy", "method": {"name": "r²SCAN", "program": "dft", "known_error": "On compounds other than oxides and halides in our tests, it missed measured formation enthalpies by 0.06 eV per atom and volumes by 1.6% on average. Its competing phases and elements may have used any of our builds. Put on one zero, their energies agreed within 0.13 meV per atom in nine of ten, but about one magnetic run in fifty ended in another state."}, "notes": ["A learned potential took the relaxation's first steps, and DFT finished it. No distortion of lower symmetry was looked for, except any that an order of spins or orbitals brings, so the crystal may be unstable against one.", "The hull is built from a list of measured and predicted phases of these elements, in the same method. Most of those were relaxed by a learned potential and then loosely by DFT, which in a few left the potential's cell as it was.", "In our tests the cohesive energies of 22 transition metals missed by 0.4 eV per atom on average, and a compound carries its elements' errors in proportion.", "The states at the Fermi level are averaged over about 0.1 eV.", "A label such as Rh1 counts that element's sites, in the structure's order.", "Our list of phases has no other structure of this formula, so none was compared."], "structure": {"cell": {"a": 4.21, "c": 10.602}, "sites": [["La", "2g", 0, 0.5, 0.2587], ["Nb", "1a", 0, 0, 0], ["Rh", "1c", 0.5, 0.5, 0.5], ["Rh", "1d", 0, 0, 0.5], ["Rh", "2g", 0, 0.5, 0.867], ["As", "1b", 0.5, 0.5, 0], ["As", "2g", 0, 0.5, 0.6343]], "relaxed_in": "r²SCAN", "before_relaxation": {"source": "a calculated one from the Alexandria database", "space_group": "P-4m2", "cell": {"a": 4.225, "c": 10.707}, "sites": [["La", "2g", 0, 0.5, 0.2599], ["Nb", "1a", 0, 0, 0], ["Rh", "1c", 0.5, 0.5, 0.5], ["Rh", "1d", 0, 0, 0.5], ["Rh", "2g", 0, 0.5, 0.8658], ["As", "1b", 0.5, 0.5, 0], ["As", "2g", 0, 0.5, 0.6349]]}}, "values": {"formation_energy_eV_per_atom": -0.992, "energy_above_hull_meV_per_atom": 93, "cohesive_energy_eV_per_atom": 5.46, "band_gap_eV": 0.0, "states_at_fermi_level_per_eV_per_atom": 0.33, "unenhanced_sommerfeld_coefficient_mJ_per_K2_per_mol_of_atoms": 0.77, "density_g_per_cm3": 8.9, "volume_Å3_per_atom": 18.79, "magnetic_order": "none", "dimensions_of_bonding": 3, "is_polar": false, "nearest_neighbours_Å": {"Rh–As": 2.47, "Nb–Rh": 2.53, "La–As": 3.19}, "neighbours": {"La": "6 As (4 at 3.19 and 2 at 3.46 Å), 8 Rh (4 at 3.26 and 4 at 3.31 Å) and 2 Nb at 3.46 Å [LaAs₆ trigonal prism; 1 more As at 3.98 Å]", "Nb": "4 Rh at 2.53 Å, 4 As at 2.98 Å and 4 La at 3.46 Å", "Rh1 and Rh2": "4 As at 2.54 Å, 4 Rh at 2.98 Å and 4 La at 3.31 Å [RhAs₄ tetrahedron]", "Rh3": "3 As (1 at 2.47 and 2 at 2.53 Å), 2 Nb at 2.53 Å and 4 La at 3.26 Å", "As1": "4 Rh at 2.53 Å, 4 Nb at 2.98 Å and 4 La at 3.46 Å [distorted AsRh₄Nb₄La₄ cuboctahedron]", "As2": "5 Rh (1 at 2.47 and 4 at 2.54 Å) and 4 La at 3.19 Å"}, "lowest_mixture_of_other_formulas": [{"formula": "LaRh2As2", "space_group": "P4/nmm", "share_of_atoms": 0.4, "formation_energy_eV_per_atom": -1.066, "structure_is_from": "the Materials Project"}, {"formula": "NbRh3", "space_group": "P6_3/mmc", "share_of_atoms": 0.32, "formation_energy_eV_per_atom": -0.582, "structure_is_from": "the Materials Project"}, {"formula": "LaAs", "space_group": "Fm-3m", "share_of_atoms": 0.24, "formation_energy_eV_per_atom": -1.838, "structure_is_from": "the Materials Project"}, {"formula": "NbAs", "space_group": "I4_1md", "share_of_atoms": 0.04, "formation_energy_eV_per_atom": -0.792, "structure_is_from": "the Materials Project"}], "energy_above_that_mixture_meV_per_atom": 93}, "notes_on_the_results": {"notes": ["Through its 6 As, La shares faces with 2 La, edges with 2 La, 2 Nb and 9 Rh, and corners with 8 La (La–As–La 129 to 138°), 4 Nb and 10 Rh. Through its 4 As, Nb shares edges with 4 La, 4 Nb and 4 Rh, and corners with 8 La, 4 Nb (Nb–As–Nb 180°) and 8 Rh. Through their 4 As, Rh1 and Rh2 each share edges with 4 La and 4 Rh, and corners with 8 La and 8 Rh (Rh–As–Rh 112 to 124°). Through its 3 As, Rh3 shares edges with 5 La and 2 Nb, and corners with 2 La, 4 Nb and 10 Rh (Rh–As–Rh 108 to 124°).", "The formation energy is relative to double hcp La, bcc Nb, fcc Rh and black As (not its usual form).", "No lower state came from starting with parallel or opposed spins."]}, "run_times": {"relaxation_and_ground_state": ["The learned potential PET-MAD, first guess at the structure, which DFT may not use (10 atoms): 15 s on 4 vCPUs (AMD EPYC).", "r²SCAN single point, 9 runs (10 atoms): from 19 s (216 k-points, light settings) to 50 s (486 k-points) on 4 vCPUs (Intel Xeon), summing to 4.8 min.", "r²SCAN single point, 3 runs (20 atoms, spin-polarised, light settings): from 20 s (98 k-points) to 32 s (108 k-points) on 16 vCPUs (AMD EPYC), summing to 82 s.", "r²SCAN relaxation (10 atoms, 196 k-points, 5 steps): 38 s on 4 vCPUs (Intel Xeon).", "r²SCAN single point with band energies (10 atoms, 256 k-points, bands at 126 k-points): 11 s on 16 vCPUs (AMD EPYC).", "Together these used 47 vCPU-minutes."]}}